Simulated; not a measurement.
{"formula": "ZrSi2", "space_group": "Cmcm", "property": "relaxed structure and ground state", "method": {"name": "OFR2", "program": "VASP 6.6.1", "in_general": "The crystal is relaxed with density functional theory in VASP, a plane-wave PAW code, using OFR2, a meta-GGA functional that takes the density's Laplacian in place of the orbitals' kinetic energy, with spin. DFT starts from a learned potential's guess (PET-MAD or PET-OMat) where that lies near the starting structure, and from the starting structure too where the guess goes far. A few collinear magnetic orders are tried wherever a moment survives, and the relaxation keeps the starting symmetry unless such an order lowers it. All this is at 0 K, for perfectly ordered crystals, without zero-point energy, spin–orbit coupling, a Hubbard U or long-range dispersion forces. VASP gives the energies, forces and stresses, and our own optimiser moves the atoms and the cell, with the stress corrected for the finite cutoff. In our tests 14 of 17 magnets with up to four atoms gave a result, for 4 to 38 core-hours each, and most larger ones hadn't after three hours on 16 CPUs. Its stress missed its energy's slope by enough to move the volumes of elemental H, Mn and Fe by 4 to 5%, and its forces on Zr were noisy by up to 0.08 eV/Å. Two elements that it doesn't take here converged in it to energies that seem too low by over 0.1 eV per atom, and a compound could do the same.", "caveats": ["In our tests this functional took one or more elements, which it isn't run on, to energies that seem too low by over 0.1 eV per atom. A compound could do the same."]}, "values": {"volume_Å3_per_atom": 16.63, "density_g_per_cm3": 4.9, "formation_energy_eV_per_atom": -0.652, "band_gap_eV": 0.0, "magnetic_order": "none"}, "structure": {"cell": {"a": 3.68, "b": 14.824, "c": 3.659}, "sites": [["Zr", "4c", 0, 0.1062, 0.25], ["Si", "4c", 0, 0.4479, 0.25], ["Si", "4c", 0, 0.7497, 0.25]], "relaxed_in": "OFR2", "starting_structure": "a measured one from the Crystallography Open Database", "before_relaxation": {"space_group": "Cmcm", "cell": {"a": 3.706, "b": 14.735, "c": 3.672}, "sites": [["Zr", "4c", 0, 0.1054, 0.25], ["Si", "4c", 0, 0.4478, 0.25], ["Si", "4c", 0, 0.7504, 0.25]]}}, "measured": ["Measured at an unlisted temperature: a = 3.706 Å, b = 14.735 Å and c = 3.672 Å (Zatorska et al., Journal of Alloys and Compounds 346, 154, 2002; COD 1532424). The relaxed volume is 0.5% smaller. In the measured cell, the relaxed fractional coordinates put every atom within 0.02 Å of its measured place."], "notes_on_the_results": {"notes": ["Relaxed ZrSi₂: space group Cmcm, 6 atoms in the primitive cell, 16.63 Å³ per atom, 4.90 g/cm³", "Neighbours: Zr has 10 Si (4 at 2.72, 4 at 2.81 and 2 at 2.98 Å) and 6 Zr (2 at 3.64, 2 at 3.66 and 2 at 3.68 Å). Si1 has 2 Si at 2.39 Å (100° apart) and 6 Zr (4 at 2.72 and 2 at 2.98 Å). Si2 has 4 Si at 2.59 Å and 4 Zr at 2.81 Å.", "Formation energy: −0.652 eV per atom, from hcp Zr (space group P6_3/mmc) and Si (space group Fd-3m).", "Magnetism: no moments. No lower state came from starting with parallel spins.", "Band gap (OFR2): none, so it is a metal. Its electrons could fill whole bands, but these overlap the next by at least 1.00 eV. The density of states at the Fermi level, averaged over about 0.1 eV, is 0.24 per eV per atom."]}, "run_times": {"this_calculation": ["VASP, OFR2 single point, 4 runs (6 atoms): from 13 min (48 k-points, spin-polarised, light settings) to 21 min (280 k-points, spin-polarised, light settings) on 4 vCPUs (AMD EPYC), summing to 65 min.", "The learned potential PET-OMat, finite-difference Hessian to precondition DFT's relaxation, 2 runs (6 atoms): 9 to 10 s each on 4 vCPUs.", "VASP, OFR2 relaxation, 2 runs (6 atoms): 8.8 min (216 k-points, 7 steps) and 20 min (448 k-points, 6 steps) on 16 vCPUs.", "VASP, OFR2 single point with band energies (6 atoms, 448 k-points, bands at 214 k-points): 6.0 min on 16 vCPUs (Intel Xeon).", "Together these used 14 vCPU-hours."]}}